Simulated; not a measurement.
{"formula": "NiMn2O6", "space_group": "C2/m", "property": "electric field gradients and quadrupole couplings", "method": {"name": "r²SCAN+U+rVV10 (U = 2.4 eV on Ni and 1.7 eV on Mn)", "program": "our DFT code", "known_error": "In our tests on 74 crystals, none a known magnet or with a U, 83 quadrupole couplings lay typically 10% from the measured ones, but small ones can be far off, and in four salts with nearly degenerate d orbitals Fe's Mössbauer splittings were mostly 1.6 to 3 times too large."}, "notes": ["The gradients are for atoms at rest. Vzz is the tensor's principal value of largest size. A coupling is the size of eQVzz/h, for the isotope's tabulated quadrupole moment Q (Stone, IAEA, INDC(NDS)-0833, 2021). A site's number counts its element's sites in the structure's order.", "The gradients are those of the magnetic state, whose order, uneven filling of the orbitals or slight distortion can give a site a gradient or an asymmetry that the structure's symmetry forbids. Where it makes a site's atoms differ, the largest is given. An NQR line leaves out the hyperfine field of that order, which would split it.", "The remaining notes are on the crystal's structure and ground state.", "In our tests on oxides, the gap in r²SCAN with a U missed measured ones by 0.5 eV on average, and was about as often too wide as too narrow.", "r²SCAN+U+rVV10 can choose the wrong magnetic order, or give one to a crystal that really has none."], "caution": "Some of these results are doubtful; see the notes after them.", "values": {"sites": {"Ni1": {"Vzz_1e21_V_per_m2": -3.38, "asymmetry": 0.04, "isotope": "61Ni", "quadrupole_coupling_size_MHz": 13.2, "highest_NQR_line_MHz": 6.62}, "Ni2": {"Vzz_1e21_V_per_m2": -3.36, "asymmetry": 0.03, "isotope": "61Ni", "quadrupole_coupling_size_MHz": 13.1, "highest_NQR_line_MHz": 6.57}, "Mn1": {"Vzz_1e21_V_per_m2": 2.38, "asymmetry": 0.03, "Vzz_axis": "at 59° to its shortest bond (to O)", "isotope": "55Mn", "quadrupole_coupling_size_MHz": 19.0, "highest_NQR_line_MHz": 5.69}, "Mn2": {"Vzz_1e21_V_per_m2": 2.38, "asymmetry": 0.03, "Vzz_axis": "at 59° to its shortest bond (to O)", "isotope": "55Mn", "quadrupole_coupling_size_MHz": 19.0, "highest_NQR_line_MHz": 5.69}, "O1": {"Vzz_1e21_V_per_m2": 5.3, "asymmetry": 0.81, "isotope": "17O", "quadrupole_coupling_size_MHz": 3.28, "highest_NQR_line_MHz": 0.896}, "O2": {"Vzz_1e21_V_per_m2": 5.27, "asymmetry": 0.78, "isotope": "17O", "quadrupole_coupling_size_MHz": 3.26, "highest_NQR_line_MHz": 0.894}, "O3": {"Vzz_1e21_V_per_m2": 5.31, "asymmetry": 0.79, "isotope": "17O", "quadrupole_coupling_size_MHz": 3.29, "highest_NQR_line_MHz": 0.9}, "O4": {"Vzz_1e21_V_per_m2": 5.27, "asymmetry": 0.8, "isotope": "17O", "quadrupole_coupling_size_MHz": 3.26, "highest_NQR_line_MHz": 0.893}}}, "structure": {"cell": {"a": 4.906, "b": 8.498, "c": 8.946, "beta": 100.5}, "sites": [["Ni", "2a", 0, 0, 0], ["Ni", "2d", 0, 0.5, 0.5], ["Mn", "4g", 0, 0.3334, 0], ["Mn", "4h", 0, 0.1666, 0.5], ["O", "4i", 0.1355, 0, 0.3925], ["O", "4i", 0.2925, 0, 0.8923], ["O", "8j", 0.1285, 0.3357, 0.3922], ["O", "8j", 0.1999, 0.1644, 0.1077]], "relaxed_in": "r²SCAN+U+rVV10 (U = 2.4 eV on Ni and 1.7 eV on Mn)", "starting_structure": "a calculated one from the Alexandria database"}, "ground_state": {"method": "r²SCAN+U+rVV10", "program": "our DFT code", "energy_above_hull_meV_per_atom": 146, "magnetic_order": "ferromagnetic", "kind_of_order_is_decided_in_this_method": false}, "notes_on_the_results": {"notes": ["By Löwdin's projections, Mn1's d orbitals hold 4.97 electrons, and dxy + dx²−y² − (dxz + dyz)/2 − dz² is −0.02, with z along the axis of Vzz; Mn2's d orbitals hold 4.97 electrons, and dxy + dx²−y² − (dxz + dyz)/2 − dz² is −0.02, with z along the axis of Vzz. These counts move charge from anions to cations, so they compare only between sites with like neighbours, and to about 0.03 electron. A positive imbalance makes Vzz more positive, but uneven p orbitals, which aren't counted, often outweigh it.", "The gradient at Ni1 and Ni2 is less sure than the known error says. In our repeats of gradients over 0.3 × 10²¹ V/m² that passed our other checks, our DFT code's and VASP's sizes differed by over a quarter at 17 of 48 sites of Ni and 12 of 44 of Ir, against 4% of all others.", "Where the asymmetry is near 1, Vzz's sign and axis say little.", "The remaining notes are on the crystal's structure and ground state.", "The crystal's relaxation began in space group Cmce with 18 atoms in the primitive cell, and didn't keep that symmetry.", "Another structure of this formula, one built by analogy with a form of NiV₂O₆, in space group P-1, lies 25 meV per atom below the crystal."]}, "run_times": {"this_property": ["Our DFT code, r²SCAN+U+rVV10 single point with electric field gradients (36 atoms, 128 k-points, spin-polarised): 2.4 min on 16 vCPUs (AMD EPYC).", "Our DFT code, r²SCAN+U+rVV10 single point (36 atoms, 128 k-points, spin-polarised): 3.2 min on 16 vCPUs (AMD EPYC).", "Together these used 90 vCPU-minutes."]}}